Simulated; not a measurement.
{"formula": "CsNbB2O6", "space_group": "Pmn2_1", "property": "relaxed structure and ground state", "method": {"name": "r²SCAN+D3", "program": "dft", "in_general": "The crystal is relaxed with density functional theory in a plane-wave PAW code, using r²SCAN+D3, with spin. That is r²SCAN, a meta-GGA functional, with the D3(BJ) correction for dispersion forces. DFT starts from a learned potential's guess (PET-MAD or PET-OMat) where that lies near the starting structure, and from the starting structure too where the guess goes far. A few collinear magnetic orders are tried wherever a moment survives, and the relaxation keeps the starting symmetry unless such an order lowers it. All this is at 0 K, for perfectly ordered crystals, without zero-point energy, spin–orbit coupling or a Hubbard U. D3 adds an attraction between pairs of atoms, whose strength goes by their elements and their numbers of neighbours. It is used with Becke–Johnson damping and without its three-body term. D4 has one, but its pair terms differ too, since they depend on charges and have other fitted numbers. In the binding between layers, chains or molecules, that difference outweighed the triples in about half of 38 crystals that we compared. For some elements the pairs' strength can change abruptly with the number of neighbours, which put steps of up to 75 meV per atom in the energies of their measured crystals as we scaled the cells. Such steps turned up with Cr, Mn, Fe, Co, Ni, Ge, Mo, Tc, Ru, Pd, In, Sn, W, Re, Tl and Pb, though seldom with some of them."}, "values": {"volume_Å3_per_atom": 14.58, "density_g_per_cm3": 3.91, "formation_energy_eV_per_atom": -2.721, "band_gap_eV": 3.76, "least_direct_gap_eV": 3.96, "magnetic_order": "none"}, "structure": {"cell": {"a": 7.562, "b": 3.971, "c": 9.712}, "sites": [["Cs", "2a", 0, 0.0374, 0], ["Nb", "2a", 0, 0.3735, 0.392], ["B", "4b", 0.1635, 0.514, 0.68], ["O", "2a", 0, 0.5427, 0.7458], ["O", "2a", 0, 0.9211, 0.3915], ["O", "4b", 0.1772, 0.4282, 0.5458], ["O", "4b", 0.1911, 0.4196, 0.2565]], "relaxed_in": "r²SCAN+D3", "starting_structure": "a measured one from the Crystallography Open Database", "before_relaxation": {"space_group": "Pmn2_1", "cell": {"a": 7.527, "b": 3.988, "c": 9.717}, "sites": [["Cs", "2a", 0, 0.073, 0], ["Nb", "2a", 0, 0.3852, 0.3913], ["B", "4b", 0.1633, 0.509, 0.6784], ["O", "2a", 0, 0.535, 0.7453], ["O", "2a", 0, 0.94, 0.3904], ["O", "4b", 0.1782, 0.446, 0.5432], ["O", "4b", 0.1902, 0.437, 0.2677]]}}, "measured": ["Measured at an unlisted temperature: a = 7.527 Å, b = 3.988 Å and c = 9.717 Å (Akella and Keszler, Journal of Solid State Chemistry, 1995; COD 1510644). The relaxed volume is the same. In the measured cell, the relaxed fractional coordinates put every atom within 0.15 Å of its measured place."], "notes_on_the_results": {"notes": ["Relaxed CsNbB₂O₆: space group Pmn2_1, 20 atoms in the primitive cell, 14.58 Å³ per atom, 3.91 g/cm³", "Neighbours: Cs has 8 O at 3.09 to 3.27 Å [5 more O at 3.78 to 3.83 Å]. Nb has 6 O at 1.80 to 2.17 Å [NbO₆ octahedron, uneven bonds, angles 83 to 96°]. B has 3 O (2 at 1.35 and 1 at 1.40 Å). O1 has 2 B at 1.40 Å (125° apart) and 2 Cs at 3.16 and 3.18 Å. O2 has 2 Nb at 1.80 and 2.17 Å (180° apart). O3 has 1 B at 1.35 Å, 1 Nb at 2.02 Å (B–O–Nb 134°) and 2 Cs at 3.09 and 3.27 Å. O4 has 1 B at 1.35 Å, 1 Nb at 1.96 Å (B–O–Nb 170°) and 1 Cs at 3.26 Å. The shortest Cs–B distance is 3.56 Å, Cs–Cs 3.97 Å and Nb–Nb 3.97 Å.", "DFT ends in this structure both from the starting structure and from a learned potential's guess.", "Formation energy: −2.721 eV per atom, from bcc Cs (space group Im-3m), bcc Nb (space group Im-3m), α-rhombohedral B (space group R-3m) and O₂ molecules.", "Magnetism: no moments survive from a start with parallel spins.", "Band gap (r²SCAN+D3): 3.76 eV, indirect, from the zone-boundary point k = (0, 0.5, 0) to Γ. The least direct gap is 3.96 eV, at Γ. Here k is in the reciprocal axes of the conventional cell."]}, "run_times": {"this_calculation": ["r²SCAN+D3 single point, 3 runs (20 atoms): from 41 s (144 k-points) to 42 s (36 k-points, spin-polarised) on 4 vCPUs (Intel Xeon), summing to 2.1 min.", "r²SCAN+D3 relaxation (20 atoms, 36 k-points, 7 steps): 12 s on 16 vCPUs (AMD EPYC).", "r²SCAN+D3 relaxation (20 atoms, 24 k-points, 9 steps): 35 s on 4 vCPUs (AMD EPYC).", "r²SCAN+D3 single point with band energies (20 atoms, 36 k-points, bands at 67 k-points): 14 s on 16 vCPUs (Intel Xeon).", "r²SCAN+D3 single point with band energies, 2 runs (20 atoms, 36 k-points): 23 s (bands at 10 k-points) and 27 s (bands at 26 k-points) on 4 vCPUs.", "s-dftd3, D3 dispersion energies at several volumes (20 atoms): 1 s on 4 vCPUs (AMD EPYC).", "Together these used 21 vCPU-minutes."]}}